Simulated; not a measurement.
{"formula": "RhSbP", "space_group": "P2_1/c", "property": "lattice thermal conductivity", "of": {"temperature_K": 300}, "method": {"name": "the phonons' Boltzmann equation with three-phonon, four-phonon and isotope scattering, and wave-like tunnelling between branches, on forces from r²SCAN", "program": "The DFT code, phono3py 4.13 and FourPhonon 1.3, with our own scripts for the force constants", "known_error": "In our test of r²SCAN near 300 K on 44 crystals that are bonded in three dimensions, it lay typically 13% above single crystals' measured values and 50% above polycrystals', and one in ten was off by a factor of 2."}, "notes": ["Sb and P are ordered here on sites with like surroundings, over which a real sample may mix them at random. The conductivity is the ordered model's. Scattering by disorder is left out, so the disordered alloy's may be several times lower, above all where it mixes unlike masses.", "The conductivity is a mean over directions, for the perfect lattice as it is at 0 K, whether or not that survives to this temperature.", "The force constants were fitted to the forces in 118 randomly displaced supercells, with Born charges found by perturbation theory with r²SCAN.", "The strongest bonds set the cubic forces' share, which says little of a loosely held atom.", "The carriers' medians are weighted by the heat that each mode carries, and that of the free path needn't be the product of the other two. These medians follow whichever modes still carry the heat, so more scattering can raise them.", "Branches are counted from the lowest at each wavevector.", "The phonons' mesh has 729 wavevectors, and a listed mode's share of the heat is that of all its equivalent wavevectors together. The modes nearest Γ also stand for the longer waves that the mesh misses, so their shares, and those of the lowest frequencies, depend on the mesh.", "The grains' walls are taken to scatter every phonon. The values by axis within one grain include tunnelling.", "Wavevectors q are in the reciprocal axes of the conventional cell.", "The values leave out spin–orbit coupling."], "caution": "The crystal's structure or ground state is in some doubt; see the notes after the results.", "structure": {"cell": {"a": 6.239, "b": 6.199, "c": 6.256, "beta": 113.52}, "sites": [["Rh", "4e", 0.2058, 0.0158, 0.2032], ["Sb", "4e", 0.3421, 0.6237, 0.1402], ["P", "4e", 0.1488, 0.1364, 0.8273]], "relaxed_in": "r²SCAN", "starting_structure": "a calculated one from the Alexandria database"}, "values": {"conductivity_W_per_m_K": 25, "conductivity_by_axis_W_per_m_K": {"a": 25, "b": 26, "c": 25}, "principal_conductivities_W_per_m_K": [22, 26, 26], "isotopically_pure_conductivity_W_per_m_K": 25, "conductivity_in_100_nm_grains_W_per_m_K": 10, "conductivity_by_axis_within_one_100_nm_grain_W_per_m_K": {"a": 9.8, "b": 12, "c": 9.9}, "frequency_below_which_heat_is_carried_in_100_nm_grains_cm-1": {"50%": 91, "90%": 168}, "percent_of_heat_by_the_lowest_three_branches_in_100_nm_grains": 64, "lattice_thermal_diffusivity_mm2_per_s": 12, "isochoric_heat_capacity_MJ_per_m3_K": 2.01, "heat_carriers": {"median_free_path_nm": 150, "median_speed_km_per_s": 3.1, "median_lifetime_ps": 42, "percent_of_heat_capacity_that_carries_half_the_heat": 1.2}, "frequency_below_which_heat_is_carried_cm-1": {"50%": 66, "90%": 125}, "percent_of_heat_by_frequency_cm-1": {"0 to 20": 7, "20 to 40": 19, "40 to 60": 19, "60 to 80": 19, "80 to 100": 15, "100 to 120": 9, "120 to 140": 5, "140 to 160": 2, "over 160": 5}, "percent_of_heat_by_branch": {"1": 36, "2": 23, "3": 22, "4": 3, "5": 4, "6": 2, "7 to 36": 10}, "modes_that_carry_the_most_heat": [{"branch": 3, "at": "q = (1/9, 0, −1/9)", "equivalent_wavevectors": 2, "frequency_cm-1": 40, "speed_km_per_s": 5.5, "lifetime_ps": 230, "percent_of_heat": 2.7}, {"branch": 1, "at": "q = (0, 0, 1/9)", "equivalent_wavevectors": 2, "frequency_cm-1": 19, "speed_km_per_s": 3.3, "lifetime_ps": 580, "percent_of_heat": 2.4}, {"branch": 1, "at": "q = (1/9, 0, 0)", "equivalent_wavevectors": 2, "frequency_cm-1": 18, "speed_km_per_s": 2.9, "lifetime_ps": 670, "percent_of_heat": 2.2}, {"branch": 1, "at": "q = (0, 1/9, 0)", "equivalent_wavevectors": 2, "frequency_cm-1": 17, "speed_km_per_s": 2.9, "lifetime_ps": 620, "percent_of_heat": 2.0}, {"branch": 3, "at": "q = (1/9, 1/9, 0)", "equivalent_wavevectors": 4, "frequency_cm-1": 51, "speed_km_per_s": 5.6, "lifetime_ps": 71, "percent_of_heat": 1.4}, {"branch": 3, "at": "q = (0, 0, 1/9)", "equivalent_wavevectors": 2, "frequency_cm-1": 39, "speed_km_per_s": 5.9, "lifetime_ps": 100, "percent_of_heat": 1.3}, {"branch": 3, "at": "q = (0, 1/9, 1/9)", "equivalent_wavevectors": 4, "frequency_cm-1": 51, "speed_km_per_s": 5.7, "lifetime_ps": 63, "percent_of_heat": 1.3}, {"branch": 1, "at": "q = (0, 1/9, 1/9)", "equivalent_wavevectors": 4, "frequency_cm-1": 28, "speed_km_per_s": 3.5, "lifetime_ps": 160, "percent_of_heat": 1.3}], "heat_capacity_weighted_anharmonic_linewidth_percent_of_frequency": 0.4, "cubic_forces_at_classical_thermal_displacements_percent_of_harmonic": 13, "four_phonon_percent_of_heat_carrying_phonons_scattering": 2, "tunnelling_percent_of_conductivity": 0}, "ground_state": {"method": "r²SCAN", "program": "dft", "energy_above_hull_meV_per_atom": 0, "magnetic_order": "none"}, "notes_on_the_results": {"notes": ["The direction of the lowest principal value lies 29° from the normal to b and c.", "The conductivity would be 3% higher without four-phonon scattering, and 1% lower in the relaxation-time approximation.", "Our own correction for the longest sound waves, which phono3py's mesh samples poorly, gives 12% of the conductivity.", "By the fitted force constants, the lowest optical mode at Γ is 98 cm⁻¹, with 74% of its kinetic energy on Sb and 17% on Rh; and the lowest mode of the waves that double the cell, at q = (1/2, 0, 0), is 63 cm⁻¹, moving the atoms mostly along c, with 48% of its kinetic energy on Sb, 39% on Rh and 14% on P. A mode can be low because its atoms are heavy, so these shares needn't show which atom is held most loosely.", "A separate calculation of its harmonic spectrum, by frozen waves, found no imaginary mode at its own wavevectors.", "The remaining notes are on the crystal's structure and ground state.", "Without spin–orbit coupling, a narrow gap in r²SCAN of a compound of Sb, Te, Hg or Tl can be too wide as well as too narrow."]}, "run_times": {"this_property": ["Drawing of randomly displaced supercells: 2 s on 4 vCPUs (AMD EPYC).", "r²SCAN single point, 98 runs: from 7 s (48 atoms, 2×2×2 k-mesh) to 30 s (60 atoms, 16 k-points) on 16 vCPUs, summing to 23 min.", "r²SCAN single point, 24 runs: from 21 s (36 atoms, 2×2×2 k-mesh) to 33 s (48 atoms, 6 k-points) on 4 vCPUs (AMD EPYC), summing to 11 min.", "r²SCAN DFPT permittivity and Born charges with their ground state (12 atoms, 180 k-points, 900-point k-mesh for the density and further k-points of its own for the field's response): 2.2 min on 16 vCPUs (AMD EPYC).", "phono3py and FourPhonon, phonon Boltzmann transport with three-phonon scattering and randomly sampled four-phonon processes, after a fit of force constants to given forces (12 atoms, 729 three-phonon q-points): 7.5 min on 16 vCPUs (Intel Xeon).", "Together these used 9.4 vCPU-hours."]}}